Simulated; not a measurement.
{"formula": "KCaF3", "space_group": "Pm-3m", "property": "effective masses", "method": {"name": "r²SCAN without spin–orbit coupling or phonons, as the bare bands' conductivity masses, averaged over each edge's carriers at 300 K", "program": "The DFT code and BoltzTraP2 26.3.1", "known_error": "We have no test on bands as narrow as its holes', whose masses depend strongly on the functional, and whose real carriers often hop as small polarons, while in our tests the electrons' masses of 12 semiconductors were 8% off HSE06's."}, "notes": ["The distance to the next band is the least at one k-point, among the states within 0.1 eV of the edge.", "The remaining notes are on the crystal's structure and ground state.", "A real form can lie above another if it is made at high pressure or temperature. DFT can also misrank two forms, as r²SCAN puts rutile above anatase, and hcp Co above bcc.", "The gap of a halide in r²SCAN is typically 25 to 35% too narrow, by our tests."], "caution": "The crystal's structure or ground state is in some doubt; see the notes after the results.", "values": {"electron_mass_mₑ": 0.57, "electron_density_of_states_mass_mₑ": 0.57, "effective_density_of_conduction_states_at_300_K_per_cm3": 1.1e+19, "conduction_bottom_at": "Γ", "distance_to_the_next_conduction_band_eV": 2.65, "hole_mass_mₑ": 5.0, "hole_density_of_states_mass_mₑ": 17, "effective_density_of_valence_states_at_300_K_per_cm3": 1.8e+21, "valence_top_at": "R", "distance_to_the_next_valence_band_eV": 0.0}, "structure": {"cell": {"a": 4.416}, "sites": [["K", "1a", 0, 0, 0], ["Ca", "1b", 0.5, 0.5, 0.5], ["F", "3c", 0, 0.5, 0.5]], "relaxed_in": "r²SCAN", "starting_structure": "a calculated one from the Materials Project"}, "ground_state": {"method": "r²SCAN", "program": "dft", "energy_above_hull_meV_per_atom": 30, "magnetic_order": "none"}, "notes_on_the_results": {"notes": ["Three bands meet at the valence top, to within 5 meV.", "The remaining notes are on the crystal's structure and ground state.", "Another structure of this formula, one from the Materials Project in space group Pnma, lies 29 meV per atom below the crystal."]}, "run_times": {"this_property": ["r²SCAN single point with band energies, 6 runs (5 atoms, 5×5×5 k-mesh): from 4 s (bands at 1 k-point) to 9 s (bands at 320 k-points) on 4 vCPUs (AMD EPYC), summing to 36 s.", "BoltzTraP2, band interpolation and Boltzmann transport (5 atoms, 7 bands, 207 irreducible k-points): 7 s on 4 vCPUs (AMD EPYC).", "Together these used 2.9 vCPU-minutes."]}}